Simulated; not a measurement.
{"formula": "Mg2Cu7Al12", "space_group": "P-6", "property": "orbital make-up of the electronic states", "method": {"name": "r²SCAN, with Löwdin's projections of the states", "program": "our DFT code", "known_error": "In our tests on 61 crystals, our DFT code and VASP agreed within 0.05 eV on a centre and 1 point on a share nine times in ten, but another choice of orbitals often changes a share by 10 to 60% of itself, and typically moves a centre by 0.1 eV, or by 0.3 for an early metal's d and 0.7 for a metal's p."}, "notes": ["Our DFT code projects the states on free atoms' orbitals, made orthogonal by Löwdin's method, and our own script averages over energy, so counts and shares are approximate.", "A shell's centre is the mean energy of the middle 80% of its filled states, over all its element's atoms, and its marks are the means around their 10% and 90% points. Its count includes its share of the bonds, so a formally empty shell has one too.", "Energies are from the Fermi level, and states are counted down to −12 eV, or −17 for Al 3p. A shell may have gaps between its marks, so its centre is a mean and needn't be a level. Weight in a distant band can pull a mark far out, and the centre too.", "Densities of states are of both spins, and are converged to about 5%, except beside narrow peaks and in dips. Those at the Fermi level are averaged over about 0.1 eV, so beside a steep edge they take in its tail.", "The rest of the states lies in shells that aren't named, such as most elements' outer s, or in no orbital, as between the atoms. Most metals' empty p shells aren't projected on, so their neighbours' counts and shares take in part of that weight."], "values": {"filled_shells": {"Cu 3d": {"electrons_per_atom": 9.7, "centre_eV": -4.22, "lower_mark_eV": -5.0, "upper_mark_eV": -3.3}, "Al 3p": {"electrons_per_atom": 2.4, "centre_eV": -4.29, "lower_mark_eV": -8.5, "upper_mark_eV": -0.9}}, "states_at_the_fermi_level_per_eV_per_atom": 0.25, "mean_states_per_eV_per_atom_in_ranges_from_the_fermi_level": {"−1.5 to 0 eV": 0.28, "−0.3 to 0 eV": 0.27, "0 to 0.3 eV": 0.26, "0 to 1.5 eV": 0.31}, "shares_at_the_fermi_level_percent": {"Al 3p": 53, "Cu 3d": 8, "the rest": 38}, "states_at_the_fermi_level_per_eV_per_atom_of_its_element": {"Cu 3d": 0.063, "Al 3p": 0.23}}, "structure": {"cell": {"a": 10.611, "c": 3.2}, "sites": [["Mg", "1a", 0, 0, 0], ["Mg", "1d", "1/3", "2/3", 0.5], ["Cu", "1e", "2/3", "1/3", 0], ["Cu", "3j", 0.0876, 0.4671, 0], ["Cu", "3k", 0.2408, 0.1977, 0.5], ["Al", "3j", 0.1104, 0.7095, 0], ["Al", "3j", 0.4027, 0.1678, 0], ["Al", "3k", 0.0513, 0.2689, 0.5], ["Al", "3k", 0.5166, 0.4171, 0.5]], "relaxed_in": "r²SCAN", "starting_structure": "a calculated one from the Alexandria database"}, "ground_state": {"method": "r²SCAN", "program": "our DFT code", "energy_above_hull_meV_per_atom": 78, "magnetic_order": "none"}, "notes_on_the_results": {"notes": ["Within 1.5 eV of the Fermi level the density of states, per eV and atom and averaged over about 0.1 eV, is highest (0.35) at +1.20 eV. Within 1.5 eV of the Fermi level it is lowest (0.25) at −1.05 eV."]}, "run_times": {"this_property": ["Our DFT code, r²SCAN single point with density of states (21 atoms, 176 k-points, 1,029-point k-mesh for the density of states): 63 s on 16 vCPUs (Intel Xeon)."]}}